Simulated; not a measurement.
{"formula": "Zr2RuPdBi2", "space_group": "I-42d", "property": "elastic stiffness", "method": {"name": "r²SCAN, from the stresses under strains of about 1% with the atoms relaxed, at 0 K", "program": "dft", "known_error": "In our tests of r²SCAN on semiconductors and insulators without moments, the bulk modulus was typically 6% from the measured one (167 crystals), and the shear modulus 4%, mostly too high (57)."}, "notes": ["The constants are the independent ones, in Voigt's notation, with x along a and y in the plane of a and b.", "The first three moduli are a polycrystal's, as Hill's means of Reuss's and Voigt's bounds, and they give the sound speeds and the Debye temperature. The hydrostatic bulk modulus is a single crystal's, in the limit of zero pressure. The minimum conductivity is Cahill's estimate of what vibrations alone would carry in the same solid fully disordered, at high temperature, and isn't the crystal's.", "An elastically stable crystal can still have unstable vibrations.", "The values leave out spin–orbit coupling."], "caution": "The crystal's structure or ground state is in some doubt; see the notes after the results.", "structure": {"cell": {"a": 6.45, "c": 12.856}, "sites": [["Zr", "8d", 0.2405, 0.25, 0.125], ["Ru", "4a", 0, 0, 0], ["Pd", "4b", 0, 0, 0.5], ["Bi", "8d", 0.7521, 0.25, 0.125]], "relaxed_in": "r²SCAN", "starting_structure": "a calculated one from the Open Quantum Materials Database"}, "values": {"bulk_modulus_GPa": 126, "shear_modulus_GPa": 52.0, "young_modulus_GPa": 137, "poisson_ratio": 0.32, "elastically_stable": true, "elastic_constants_GPa": {"C11": 195, "C12": 90.3, "C13": 90.7, "C33": 200, "C44": 52.4, "C66": 49.5}, "density_g_per_cm3": 10.0, "hydrostatic_bulk_modulus_GPa": 126, "bulk_modulus_bounds_GPa": [126, 126], "shear_modulus_bounds_GPa": [52.0, 52.1], "universal_anisotropy_index": 0.0, "bulk_over_shear_modulus": 2.42, "young_moduli_along_x_y_z_GPa": [138, 138, 142], "linear_compressibilities_along_x_y_z_per_TPa": [2.69, 2.69, 2.56], "longitudinal_sound_speed_km_per_s": 4.41, "transverse_sound_speed_km_per_s": 2.28, "mean_sound_speed_km_per_s": 2.55, "debye_temperature_K": 270, "minimum_lattice_thermal_conductivity_W_per_m_K": 0.63}, "ground_state": {"method": "r²SCAN", "program": "dft", "energy_above_hull_meV_per_atom": 0, "magnetic_order": "none"}, "notes_on_the_results": {"notes": ["The remaining notes are on the crystal's structure and ground state.", "Spin–orbit coupling narrows the gap in r²SCAN little, if at all. In our tests on such compounds of Pb, Bi or Po, that gap was typically 20 to 30% narrower than HSE06's, which may itself be too wide."]}, "run_times": {"this_property": ["r²SCAN relaxation in a fixed cell for the elastic constants, 4 runs (12 atoms, 200 k-points): from 30 s (4 steps) to 63 s (5 steps) on 16 vCPUs (AMD EPYC), summing to 3.0 min."]}}